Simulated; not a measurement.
{"series": "added HCl, on bare bixbyite Y₂O₃(111)", "what_changes": "the coverage", "about": "These values are gathered from the members' own records, and the series may have further members that aren't given here. A pair of members is compared in the methods that have both. The methods disagree on it if two put it in opposite orders, each by more than any stated margin, and it's otherwise too close to tell if one is within that margin. Signs are counted likewise. A percentage is null where the mean size is within the margin. Agreement between methods doesn't show that they're right.", "quantities": [{"quantity": "the mean energy of HCl(g) → HCl(surface, split or whole), in eV", "methods_and_checks": ["r²SCAN+rVV10, on the lowest structures that a search on learned potentials and DFT's relaxations found. A mean or a change counts from the starting surface. RPBE, rev-vdW-DF2 and HSE06 are single points on the r²SCAN+rVV10 structures and lattice, and of those only rev-vdW-DF2 has dispersion. The cell keeps the untreated lattice, so a modified layer can be strained. Energies have no zero-point, thermal or spin–orbit terms, and none is a barrier. These values haven't been checked against measurements."], "members": [{"member": "0.5 per nm², or 1 for each (1×1) cell of the unreconstructed face", "note": "The added atoms lie on the surface, and break none of its back bonds. Still whole: 0 of the 1 HCl.", "r²SCAN+rVV10": -3.53, "RPBE": -2.7, "rev-vdW-DF2": -3.2, "HSE06": -3.23}, {"member": "1.5 per nm², or 3 for each (1×1) cell of the unreconstructed face", "note": "The added atoms lie on the surface, and break none of its back bonds. Still whole: 0 of the 3 HCl.", "r²SCAN+rVV10": -3.4, "RPBE": -2.61, "rev-vdW-DF2": -3.08, "HSE06": -3.1}, {"member": "3.1 per nm², or 6 for each (1×1) cell of the unreconstructed face", "note": "Back bonds broken in the cell: 2. Added atoms that lie beneath a neighbour, other than H on N, O or a halogen: 0. Still whole: 0 of the 6 HCl. New bonds among the surface's own atoms: 4 Y–O.", "r²SCAN+rVV10": -2.92, "RPBE": -2.05, "rev-vdW-DF2": -2.61, "HSE06": -2.59}, {"member": "4.6 per nm², or 9 for each (1×1) cell of the unreconstructed face", "note": "Back bonds broken in the cell: 4. Added atoms that lie beneath a neighbour, other than H on N, O or a halogen: 0. Still whole: 0 of the 9 HCl. New bonds among the surface's own atoms: 7 Y–O.", "r²SCAN+rVV10": -2.65, "RPBE": -1.76, "rev-vdW-DF2": -2.35, "HSE06": -2.32}, {"member": "6.2 per nm², or 12 for each (1×1) cell of the unreconstructed face", "note": "Back bonds broken in the cell: 12. Added atoms that lie beneath a neighbour, other than H on N, O or a halogen: 2. Atoms other than H, N, O, S and halogens that lie over 1.2 Å from the starting places that they best match: 1 Y (up to 3.0 Å; 1 lifted by over 1.5 Å, and at most 2.7). Still whole: 0 of the 12 HCl. New bonds among the surface's own atoms: 9 Y–O. Formed, and still on the surface: 2 H₂O (2 bonded to an atom of the surface).", "r²SCAN+rVV10": -2.22, "RPBE": -1.44, "rev-vdW-DF2": -1.97, "HSE06": -1.93}, {"member": "9.3 per nm², or 18 for each (1×1) cell of the unreconstructed face", "note": "Back bonds broken in the cell: 22. Added atoms that lie beneath a neighbour, other than H on N, O or a halogen: 4. Atoms other than H, N, O, S and halogens that lie over 1.2 Å from the starting places that they best match: 4 Y (up to 7.9 Å; 2 lifted by over 1.5 Å, and at most 4.7). Still whole: 0 of the 18 HCl. New bonds among the surface's own atoms: 11 Y–O. Formed, and still on the surface: 2 H₂O (2 bonded to an atom of the surface).", "r²SCAN+rVV10": -1.8, "RPBE": -1.1, "rev-vdW-DF2": -1.57, "HSE06": -1.53}], "agreement": {"margin": 0.03, "all methods": {"on_each_member's_sign": {"agree": 6, "disagree": 0}, "on_each_pair's_order": {"agree": 15, "disagree": 0}}, "RPBE against r²SCAN+rVV10": {"on_each_member's_sign": {"agree": 6, "disagree": 0}, "on_each_pair's_order": {"agree": 15, "disagree": 0}, "mean_difference": 0.81, "mean_absolute_difference_as_percent_of_the_mean_size": 29.4, "mean_absolute_difference_in_changes_between_members_as_percent_of_their_mean_size": 10.1}, "rev-vdW-DF2 against r²SCAN+rVV10": {"on_each_member's_sign": {"agree": 6, "disagree": 0}, "on_each_pair's_order": {"agree": 15, "disagree": 0}, "mean_difference": 0.29, "mean_absolute_difference_as_percent_of_the_mean_size": 10.5, "mean_absolute_difference_in_changes_between_members_as_percent_of_their_mean_size": 5.8}, "HSE06 against r²SCAN+rVV10": {"on_each_member's_sign": {"agree": 6, "disagree": 0}, "on_each_pair's_order": {"agree": 15, "disagree": 0}, "mean_difference": 0.303, "mean_absolute_difference_as_percent_of_the_mean_size": 11.0, "mean_absolute_difference_in_changes_between_members_as_percent_of_their_mean_size": 3.4}}}, {"quantity": "the rise of the vacuum level over the slab's inside, in eV", "methods_and_checks": [{"for": ["0.5 per nm², or 1 for each (1×1) cell of the unreconstructed face", "1.5 per nm², or 3 for each (1×1) cell of the unreconstructed face"], "about": "r²SCAN+rVV10, on the lowest structures that a search on learned potentials and DFT's relaxations found. A mean or a change counts from the starting surface. RPBE, rev-vdW-DF2 and HSE06 are single points on the r²SCAN+rVV10 structures and lattice, and of those only rev-vdW-DF2 has dispersion. The cell keeps the untreated lattice, so a modified layer can be strained. Energies have no zero-point, thermal or spin–orbit terms, and none is a barrier. These values haven't been checked against measurements."}, {"for": ["3.1 per nm², or 6 for each (1×1) cell of the unreconstructed face", "4.6 per nm², or 9 for each (1×1) cell of the unreconstructed face", "6.2 per nm², or 12 for each (1×1) cell of the unreconstructed face", "9.3 per nm², or 18 for each (1×1) cell of the unreconstructed face"], "about": "r²SCAN+rVV10, on the lowest structures that a search on learned potentials and DFT's relaxations found. A mean or a change counts from the starting surface. RPBE, rev-vdW-DF2 and HSE06 are single points on the r²SCAN+rVV10 structures and lattice, and of those only rev-vdW-DF2 has dispersion. The cell keeps the untreated lattice, so a modified layer can be strained. Energies have no zero-point, thermal or spin–orbit terms, and none is a barrier. These values haven't been checked against measurements. A rebuilt layer's shift of levels depends on the structure that its search ended in, which all the methods share. In 76 such layers a second search moved it by a mean 22% (0.24 eV) in r²SCAN+rVV10, and by up to 2 eV, with a change of sign. It moved 78 plain overlayers' shifts by a mean 4%, and seven of those by 0.05 to 0.5 eV."}], "members": [{"member": "0.5 per nm², or 1 for each (1×1) cell of the unreconstructed face", "r²SCAN+rVV10": 0.05, "RPBE": 0.06, "rev-vdW-DF2": 0.04, "HSE06": 0.06}, {"member": "1.5 per nm², or 3 for each (1×1) cell of the unreconstructed face", "r²SCAN+rVV10": 0.2, "RPBE": 0.23, "rev-vdW-DF2": 0.16, "HSE06": 0.21}, {"member": "3.1 per nm², or 6 for each (1×1) cell of the unreconstructed face", "r²SCAN+rVV10": 0.29, "RPBE": 0.33, "rev-vdW-DF2": 0.23, "HSE06": 0.3}, {"member": "4.6 per nm², or 9 for each (1×1) cell of the unreconstructed face", "r²SCAN+rVV10": 0.77, "RPBE": 0.83, "rev-vdW-DF2": 0.69, "HSE06": 0.79}, {"member": "6.2 per nm², or 12 for each (1×1) cell of the unreconstructed face", "r²SCAN+rVV10": 0.8, "RPBE": 0.86, "rev-vdW-DF2": 0.71, "HSE06": 0.82}, {"member": "9.3 per nm², or 18 for each (1×1) cell of the unreconstructed face", "r²SCAN+rVV10": 1.58, "RPBE": 1.62, "rev-vdW-DF2": 1.44, "HSE06": 1.63}], "agreement": {"margin": 0.03, "all methods": {"on_each_member's_sign": {"agree": 6, "disagree": 0}, "on_each_pair's_order": {"agree": 14, "disagree": 0, "too_close_to_tell": 1}}, "RPBE against r²SCAN+rVV10": {"on_each_member's_sign": {"agree": 6, "disagree": 0}, "on_each_pair's_order": {"agree": 14, "disagree": 0, "too_close_to_tell": 1}, "mean_difference": 0.04, "mean_absolute_difference_as_percent_of_the_mean_size": 6.5, "mean_absolute_difference_in_changes_between_members_as_percent_of_their_mean_size": 3.4}, "rev-vdW-DF2 against r²SCAN+rVV10": {"on_each_member's_sign": {"agree": 6, "disagree": 0}, "on_each_pair's_order": {"agree": 14, "disagree": 0, "too_close_to_tell": 1}, "mean_difference": -0.07, "mean_absolute_difference_as_percent_of_the_mean_size": 11.4, "mean_absolute_difference_in_changes_between_members_as_percent_of_their_mean_size": 8.3}, "HSE06 against r²SCAN+rVV10": {"on_each_member's_sign": {"agree": 6, "disagree": 0}, "on_each_pair's_order": {"agree": 14, "disagree": 0, "too_close_to_tell": 1}, "mean_difference": 0.02, "mean_absolute_difference_as_percent_of_the_mean_size": 3.3, "mean_absolute_difference_in_changes_between_members_as_percent_of_their_mean_size": 2.4}}}, {"quantity": "the mean energy of HCl(g) → HCl(surface, split or whole), with the RPA, in eV", "methods_and_checks": ["r²SCAN+rVV10, as for the other mean energy. The RPA is exact exchange and the random-phase approximation's correlation on PBEsol's orbitals, in the DFT code, as single points without spin on the r²SCAN+rVV10 structures, and rSE adds renormalised single excitations. The slabs have one shifted k-point, or 2×2 where that needed a large correction, and 10 Å or more of vacuum, and the response a cutoff of 200 eV, with the DFT code's own corrections for the mesh and that cutoff. A 2×2 mesh moved three such energies by at most 2%, and six with large corrections by 1 to 22% (about 0.02 eV at most). 400 eV moved three on Si(100) by about 1%. These values haven't been checked against measurements."], "members": [{"member": "0.5 per nm², or 1 for each (1×1) cell of the unreconstructed face", "note": "rSE may overbind on a metal with an empty d shell: against 13 measured adsorptions on TiO₂ it did so by a mean 29% (0.23 eV), where the plain RPA erred by 8%.", "r²SCAN+rVV10": -3.53, "RPA": -3.37, "RPA+rSE": -3.3}, {"member": "1.5 per nm², or 3 for each (1×1) cell of the unreconstructed face", "note": "rSE may overbind on a metal with an empty d shell: against 13 measured adsorptions on TiO₂ it did so by a mean 29% (0.23 eV), where the plain RPA erred by 8%.", "r²SCAN+rVV10": -3.4, "RPA": -3.23, "RPA+rSE": -3.17}, {"member": "3.1 per nm², or 6 for each (1×1) cell of the unreconstructed face", "note": "rSE may overbind on a metal with an empty d shell: against 13 measured adsorptions on TiO₂ it did so by a mean 29% (0.23 eV), where the plain RPA erred by 8%.", "r²SCAN+rVV10": -2.92, "RPA": -2.72, "RPA+rSE": -2.71}, {"member": "4.6 per nm², or 9 for each (1×1) cell of the unreconstructed face", "note": "rSE may overbind on a metal with an empty d shell: against 13 measured adsorptions on TiO₂ it did so by a mean 29% (0.23 eV), where the plain RPA erred by 8%.", "r²SCAN+rVV10": -2.65, "RPA": -2.45, "RPA+rSE": -2.47}, {"member": "6.2 per nm², or 12 for each (1×1) cell of the unreconstructed face", "note": "rSE may overbind on a metal with an empty d shell: against 13 measured adsorptions on TiO₂ it did so by a mean 29% (0.23 eV), where the plain RPA erred by 8%.", "r²SCAN+rVV10": -2.22, "RPA": -2.02, "RPA+rSE": -2.05}, {"member": "9.3 per nm², or 18 for each (1×1) cell of the unreconstructed face", "note": "rSE may overbind on a metal with an empty d shell: against 13 measured adsorptions on TiO₂ it did so by a mean 29% (0.23 eV), where the plain RPA erred by 8%.", "r²SCAN+rVV10": -1.8, "RPA": -1.6, "RPA+rSE": -1.63}], "agreement": {"margin": 0.03, "all methods": {"on_each_member's_sign": {"agree": 6, "disagree": 0}, "on_each_pair's_order": {"agree": 15, "disagree": 0}}, "RPA against r²SCAN+rVV10": {"on_each_member's_sign": {"agree": 6, "disagree": 0}, "on_each_pair's_order": {"agree": 15, "disagree": 0}, "mean_difference": 0.188, "mean_absolute_difference_as_percent_of_the_mean_size": 6.8, "mean_absolute_difference_in_changes_between_members_as_percent_of_their_mean_size": 2.3}, "RPA+rSE against r²SCAN+rVV10": {"on_each_member's_sign": {"agree": 6, "disagree": 0}, "on_each_pair's_order": {"agree": 15, "disagree": 0}, "mean_difference": 0.198, "mean_absolute_difference_as_percent_of_the_mean_size": 7.2, "mean_absolute_difference_in_changes_between_members_as_percent_of_their_mean_size": 4.1}}}, {"quantity": "the energy to take off H₂O(g), in eV", "methods_and_checks": ["r²SCAN+rVV10. Each value is one local removal from the lowest structure that a search found, with ligands from within 5 Å. What stays behind was only relaxed, so a value is an upper bound, and can jump by several eV between members with the atom that was within reach and how well its hole heals. All the methods share those structures, so their agreement doesn't make such a jump a trend in etching. None has been checked against a measurement. RPBE, rev-vdW-DF2 and HSE06 are single points on the r²SCAN+rVV10 structures and lattice, and of those only rev-vdW-DF2 has dispersion. The cell keeps the untreated lattice, so a modified layer can be strained. Energies have no zero-point, thermal or spin–orbit terms, and none is a barrier."], "members": [{"member": "1.5 per nm², or 3 for each (1×1) cell of the unreconstructed face", "note": "Bonds cut: 3 Y–O and 1 O–H. It had 1 of its 2 ligands, and took 1 from other atoms.", "r²SCAN+rVV10": 3.49, "RPBE": 2.69, "rev-vdW-DF2": 3.21, "HSE06": 3.18}, {"member": "3.1 per nm², or 6 for each (1×1) cell of the unreconstructed face", "note": "Bonds cut: 4 Y–O and 2 O–H. It had none of its 2 ligands, and took 2 from other atoms.", "r²SCAN+rVV10": 2.07, "RPBE": 1.18, "rev-vdW-DF2": 1.81, "HSE06": 1.74}, {"member": "4.6 per nm², or 9 for each (1×1) cell of the unreconstructed face", "note": "Bonds cut: 3 Y–O and 1 O–H. It had 1 of its 2 ligands, and took 1 from other atoms.", "r²SCAN+rVV10": 1.42, "RPBE": 0.85, "rev-vdW-DF2": 1.27, "HSE06": 1.23}, {"member": "6.2 per nm², or 12 for each (1×1) cell of the unreconstructed face", "note": "Bonds cut: 1 Y–O. It had 2 of its 2 ligands already.", "r²SCAN+rVV10": 0.77, "RPBE": 0.22, "rev-vdW-DF2": 0.65, "HSE06": 0.5}, {"member": "9.3 per nm², or 18 for each (1×1) cell of the unreconstructed face", "note": "Bonds cut: 3 Y–O and 1 O–H. It had 1 of its 2 ligands, and took 1 from other atoms.", "r²SCAN+rVV10": 0.93, "RPBE": 0.08, "rev-vdW-DF2": 0.71, "HSE06": 0.55}], "agreement": {"margin": 0.03, "all methods": {"on_each_member's_sign": {"agree": 5, "disagree": 0}, "on_each_pair's_order": {"agree": 9, "disagree": 1}}, "RPBE against r²SCAN+rVV10": {"on_each_member's_sign": {"agree": 5, "disagree": 0}, "on_each_pair's_order": {"agree": 9, "disagree": 1}, "mean_difference": -0.732, "mean_absolute_difference_as_percent_of_the_mean_size": 42.2, "mean_absolute_difference_in_changes_between_members_as_percent_of_their_mean_size": 14.6}, "rev-vdW-DF2 against r²SCAN+rVV10": {"on_each_member's_sign": {"agree": 5, "disagree": 0}, "on_each_pair's_order": {"agree": 10, "disagree": 0}, "mean_difference": -0.206, "mean_absolute_difference_as_percent_of_the_mean_size": 11.9, "mean_absolute_difference_in_changes_between_members_as_percent_of_their_mean_size": 6.5}, "HSE06 against r²SCAN+rVV10": {"on_each_member's_sign": {"agree": 5, "disagree": 0}, "on_each_pair's_order": {"agree": 10, "disagree": 0}, "mean_difference": -0.296, "mean_absolute_difference_as_percent_of_the_mean_size": 17.1, "mean_absolute_difference_in_changes_between_members_as_percent_of_their_mean_size": 6.7}}}, {"quantity": "the energy to take off YCl₃(g), in eV", "methods_and_checks": ["r²SCAN+rVV10. Each value is one local removal from the lowest structure that a search found, with ligands from within 5 Å. What stays behind was only relaxed, so a value is an upper bound, and can jump by several eV between members with the atom that was within reach and how well its hole heals. All the methods share those structures, so their agreement doesn't make such a jump a trend in etching. None has been checked against a measurement. RPBE, rev-vdW-DF2 and HSE06 are single points on the r²SCAN+rVV10 structures and lattice, and of those only rev-vdW-DF2 has dispersion. The cell keeps the untreated lattice, so a modified layer can be strained. Energies have no zero-point, thermal or spin–orbit terms, and none is a barrier."], "members": [{"member": "3.1 per nm², or 6 for each (1×1) cell of the unreconstructed face", "note": "Bonds cut: 5 Y–O and 7 Y–Cl. It had 2 of its 3 ligands, and took 1 from other atoms. With the rest in its lowest known form it would be 8.07 eV in r²SCAN+rVV10.", "r²SCAN+rVV10": 8.91, "RPBE": 5.63, "rev-vdW-DF2": 8.11, "HSE06": 7.4}, {"member": "4.6 per nm², or 9 for each (1×1) cell of the unreconstructed face", "note": "Bonds cut: 4 Y–O and 5 Y–Cl. It had 2 of its 3 ligands, and took 1 from other atoms.", "r²SCAN+rVV10": 6.95, "RPBE": 4.0, "rev-vdW-DF2": 6.31, "HSE06": 5.56}, {"member": "6.2 per nm², or 12 for each (1×1) cell of the unreconstructed face", "note": "Bonds cut: 3 Y–O and 4 Y–Cl. It had 3 of its 3 ligands already.", "r²SCAN+rVV10": 4.07, "RPBE": 2.23, "rev-vdW-DF2": 3.67, "HSE06": 3.04}, {"member": "9.3 per nm², or 18 for each (1×1) cell of the unreconstructed face", "note": "Bonds cut: 3 Y–O and 3 Y–Cl. It had 3 of its 3 ligands already.", "r²SCAN+rVV10": 3.3, "RPBE": 1.58, "rev-vdW-DF2": 2.95, "HSE06": 2.44}], "agreement": {"margin": 0.03, "all methods": {"on_each_member's_sign": {"agree": 4, "disagree": 0}, "on_each_pair's_order": {"agree": 6, "disagree": 0}}, "RPBE against r²SCAN+rVV10": {"on_each_member's_sign": {"agree": 4, "disagree": 0}, "on_each_pair's_order": {"agree": 6, "disagree": 0}, "mean_difference": -2.45, "mean_absolute_difference_as_percent_of_the_mean_size": 42.1, "mean_absolute_difference_in_changes_between_members_as_percent_of_their_mean_size": 29.4}, "rev-vdW-DF2 against r²SCAN+rVV10": {"on_each_member's_sign": {"agree": 4, "disagree": 0}, "on_each_pair's_order": {"agree": 6, "disagree": 0}, "mean_difference": -0.548, "mean_absolute_difference_as_percent_of_the_mean_size": 9.4, "mean_absolute_difference_in_changes_between_members_as_percent_of_their_mean_size": 8.1}, "HSE06 against r²SCAN+rVV10": {"on_each_member's_sign": {"agree": 4, "disagree": 0}, "on_each_pair's_order": {"agree": 6, "disagree": 0}, "mean_difference": -1.2, "mean_absolute_difference_as_percent_of_the_mean_size": 20.6, "mean_absolute_difference_in_changes_between_members_as_percent_of_their_mean_size": 11.7}}}]}